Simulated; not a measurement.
{"material": "amorphous SiO₂/largely crystalline HfO₂ with an oxide layer of 75% Ti and 25% Eu", "family": "dipole layers between amorphous silica and largely crystalline hafnia", "design": {"dopant": "Eu", "codopant": "Ti", "share": 75}, "added_cations_1e14_per_cm2": {"Eu": 1.81, "Ti": 5.44}, "method": "Learned potentials made this structure. NEP89 quenched the two films, and PET-MAD relaxed them, and then, with every mass set to 25 u, melted the middle of the stack at 5000 K, held it at 3200 K for 4.5 ps, cooled it to 1400 K in 9 ps and then to 100 K, and relaxed it. r²SCAN in VASP at 420 eV (PAW, Γ point, dipole correction) then relaxed it for up to 12 steps, towards 0.12 eV/Å. Atoms tagged 0 stayed where the potentials put them, and those tagged 2 moved as one body. A threshold shift is the vacuum step of a blank, which is the same stack with a layer of HfO₂, less this stack's. The learned potential is poor for open 4f shells, so it melted Y in place of Eu, and only the DFT relaxation tells the two apart. There Eu is trivalent, with its 4f electrons held in the core, so their levels are left out of the gap. Our DFT code has no PAW file of Eu, Gd or Yb with 4f in the core, so VASP calculated these cells. The undoped ones are our DFT code's.", "check_against_measurements": "This method missed its check: for six elements, differences between mean shifts were 0.32 V off, where 0.25 was allowed and predicting no change gives 0.44. That supports a large change's direction, and not its size. The other quantities are unchecked. No measured shift was compared for Eu. Measured with Ti alone, in other stacks: about +0.25 V for 1 nm of its oxide (Maeng et al., Applied Physics Letters 96, 082905, 2010).", "limits": "There is no silicon channel, gate metal or fixed charge, and the layer was put at the interface by hand. The potentials have no explicit long-range electrostatics. PET-MAD's energies favour large dipoles more than r²SCAN's do, so it probably exaggerates differences between layers. The slab's free faces can set its gap. The melt's height is fixed by an assumed volume for each oxide, which the added thickness mostly repeats.", "note": "This is one small glass. Its step scatters from glass to glass by 0.6 to 1.2 V, depending on the layer, so only the mean of many is a prediction. A state's shares are of its weight inside VASP's PAW spheres, and another division would give other shares.", "zero_of_the_shifts": "The blank only adds HfO₂ to HfO₂, which should shift nothing, yet its vacuum step lies 0.26 ± 0.05 V from that of the stack with no layer, for an unknown cause. So the zero of these shifts is unsure by about that much, and those from the blank were mostly more negative than the measured ones. This layer's mean shift is negative from the blank and positive from the stack with no layer, so the calculation doesn't show which way it moves a threshold.", "threshold_shift_of_all_cells_V": {"mean": -0.197, "standard_error": 0.057, "cells": 125, "mean_from_the_stack_with_no_layer": 0.061}, "r2SCAN": {"vacuum_step_hafnia_less_silica_eV": -0.744, "slab_gap_eV": 2.968, "highest_filled_state_shares": {"O": 0.95, "Si": 0.0, "Hf": 0.05, "Ti": 0.0, "Eu": 0.0}, "lowest_empty_state_shares": {"O": 0.08, "Si": 0.0, "Hf": 0.0, "Ti": 0.91, "Eu": 0.01}, "threshold_shift_V": -0.401, "largest_force_left_eV_per_angstrom": 0.097, "dopants": {"Eu": {"effective_coordination_number": 5.52, "oxygen_bond_angstrom": 2.303, "share_of_its_oxygens_on_Si": 0.42, "share_of_its_oxygens_on_Hf": 0.58}, "Ti": {"effective_coordination_number": 4.18, "oxygen_bond_angstrom": 1.854, "share_of_its_oxygens_on_Si": 0.5, "share_of_its_oxygens_on_Hf": 0.42}}, "Si_O_Si_bridges": 40, "oxygens_on_one_Si": 16, "O_O_bonds": 0}, "structure_from_the_learned_potentials": {"cell_angstrom": [10.5, 10.5, 29.0], "elements": "O O O O O O O O O Si O O Si Si O Si Si Si O O O O O O O Si O O O O O Si O O O O O O O O O O Si Si Si O Si O O O Si O O O Si Si O O Si Si Si O Si O Si Si O O Si O Si Si O Hf O O Hf Hf Hf O O Hf Hf O O O O Hf O O O O Hf Hf Hf Hf Hf O O O O Hf Hf O O O Hf O Hf O O O Hf Hf O O Hf O O Hf O Hf O O O Hf Hf O O O O O O Hf O O O O O O O O O O O O Ti O Eu Eu Ti O O Ti O O Ti O O O Ti O O Ti O O O", "tags": "01101110110101000101001000100111001000011100110111111101000100000100111121112212122111121122111111222112222212221121222222121221111122122212111111111111111111111111111", "positions_angstrom": [[2.528, 2.356, 7.781], [2.342, 7.669, 10.956], [0.955, 9.524, 9.839], [9.384, 2.866, 5.508], [2.641, 3.071, 12.092], [0.237, 4.323, 12.07], [3.728, 9.776, 16.782], [5.701, 1.542, 8.166], [4.295, 2.104, 10.286], [2.264, 8.539, 9.604], [9.777, 0.232, 5.778], [10.295, 6.895, 11.868], [1.121, 2.605, 8.555], [4.027, 8.354, 17.381], [4.651, 5.591, 5.238], [5.046, 5.304, 8.392], [5.757, 1.38, 6.553], [9.822, 9.8, 9.795], [10.267, 6.33, 7.594], [9.341, 0.731, 10.487], [6.161, 8.542, 7.896], [0.676, 4.146, 8.398], [3.915, 8.83, 13.011], [8.3, 8.687, 6.226], [2.06, 7.514, 8.379], [2.782, 2.344, 6.162], [2.969, 0.465, 11.725], [6.246, 7.569, 5.453], [6.214, 5.723, 7.361], [0.015, 9.279, 13.226], [8.835, 8.702, 10.512], [9.645, 5.421, 11.552], [2.756, 3.814, 5.474], [6.211, 10.37, 6.079], [7.034, 2.163, 10.277], [10.495, 1.789, 7.713], [9.468, 9.701, 8.232], [2.093, 6.323, 6.069], [4.251, 1.66, 5.94], [3.801, 9.1, 9.308], [1.527, 2.047, 10.029], [6.127, 8.282, 10.444], [6.706, 8.83, 6.399], [8.045, 3.649, 6.094], [3.704, 10.429, 13.096], [7.963, 1.871, 12.697], [3.29, 5.213, 6.057], [7.362, 7.984, 12.672], [0.562, 2.089, 13.416], [4.702, 6.642, 9.212], [2.861, 1.911, 10.976], [5.588, 4.062, 9.25], [7.086, 10.352, 11.51], [1.539, 7.222, 13.813], [1.117, 7.121, 7.108], [7.934, 1.199, 11.222], [1.428, 1.684, 5.513], [7.371, 4.934, 5.266], [9.78, 4.975, 8.36], [1.294, 3.473, 12.966], [6.162, 5.963, 5.755], [6.855, 2.518, 6.118], [9.676, 9.382, 6.661], [8.59, 4.231, 7.534], [10.389, 1.69, 6.082], [5.181, 8.191, 9.156], [3.717, 4.89, 7.587], [0.492, 8.458, 6.416], [7.391, 8.796, 11.272], [9.375, 5.246, 9.935], [5.652, 2.464, 9.492], [0.019, 7.656, 13.287], [3.551, 9.086, 23.762], [3.562, 4.033, 18.441], [3.549, 2.789, 19.939], [1.901, 5.4, 18.071], [1.802, 2.686, 23.332], [1.803, 7.935, 23.329], [10.459, 4.213, 18.199], [7.054, 6.646, 23.698], [0.106, 2.772, 19.712], [3.551, 5.271, 22.231], [5.302, 7.934, 23.33], [3.747, 7.22, 16.227], [1.964, 2.791, 17.806], [0.449, 0.393, 15.74], [7.056, 5.612, 20.11], [0.056, 0.021, 22.231], [0.171, 8.018, 19.524], [8.94, 5.64, 18.129], [0.05, 3.836, 23.755], [5.301, 9.401, 21.942], [1.79, 1.48, 19.646], [5.224, 1.393, 19.558], [5.438, 6.703, 19.619], [10.448, 9.444, 18.102], [6.956, 2.811, 17.198], [6.929, 1.748, 15.487], [0.053, 6.647, 23.698], [3.554, 1.396, 23.704], [1.803, 4.15, 21.94], [9.26, 6.784, 16.438], [5.621, 6.083, 16.226], [8.805, 9.405, 21.938], [1.804, 1.424, 21.75], [8.806, 6.676, 21.744], [8.802, 2.684, 23.324], [0.053, 9.088, 23.756], [8.86, 1.634, 19.575], [7.05, 3.834, 23.751], [5.299, 1.422, 21.744], [7.054, 1.395, 23.695], [8.727, 6.892, 19.662], [1.798, 6.736, 19.636], [5.302, 6.673, 21.746], [8.574, 8.175, 17.921], [5.301, 2.685, 23.325], [8.802, 4.153, 21.937], [8.808, 1.425, 21.742], [0.052, 5.27, 22.23], [1.805, 6.672, 21.746], [7.053, 0.018, 22.229], [8.978, 2.852, 17.768], [3.552, 3.837, 23.757], [1.564, 0.134, 18.129], [7.051, 5.27, 22.229], [3.552, 0.019, 22.235], [0.087, 5.481, 20.034], [7.372, 7.013, 15.581], [0.394, 7.938, 16.709], [0.01, 0.239, 20.093], [3.544, 0.282, 20.102], [1.805, 9.399, 21.938], [8.804, 7.937, 23.326], [7.104, 0.185, 20.161], [3.552, 6.645, 23.701], [0.053, 1.395, 23.701], [5.3, 4.151, 21.935], [3.283, 7.903, 18.799], [7.053, 9.086, 23.755], [5.775, 5.806, 14.098], [8.737, 0.124, 18.173], [3.558, 5.572, 20.122], [5.622, 7.935, 17.753], [3.743, 5.787, 12.565], [5.877, 0.14, 18.047], [4.215, 4.539, 13.85], [5.08, 5.402, 18.115], [1.925, 5.94, 15.766], [2.61, 0.989, 16.454], [7.479, 6.514, 13.685], [5.342, 3.21, 13.482], [9.448, 6.997, 14.31], [6.442, 1.795, 13.798], [2.062, 4.289, 14.148], [5.114, 0.56, 13.509], [7.143, 9.536, 18.61], [8.273, 5.354, 12.444], [2.569, 0.302, 14.236], [6.863, 4.525, 16.405], [0.669, 0.356, 14.044], [6.978, 2.542, 19.299], [10.476, 5.114, 16.263], [2.963, 7.364, 12.572], [4.855, 2.566, 17.712], [6.999, 8.101, 19.885], [3.999, 4.754, 15.672]]}, "structure_after_r2SCAN": {"cell_angstrom": [10.5, 10.5, 29.0], "elements": "O O O O O O O O O Si O O Si Si O Si Si Si O O O O O O O Si O O O O O Si O O O O O O O O O O Si Si Si O Si O O O Si O O O Si Si O O Si Si Si O Si O Si Si O O Si O Si Si O Hf O O Hf Hf Hf O O Hf Hf O O O O Hf O O O O Hf Hf Hf Hf Hf O O O O Hf Hf O O O Hf O Hf O O O Hf Hf O O Hf O O Hf O Hf O O O Hf Hf O O O O O O Hf O O O O O O O O O O O O Ti O Eu Eu Ti O O Ti O O Ti O O O Ti O O Ti O O O", "tags": "01101110110101000101001000100111001000011100110111111101000100000100111121112212122111121122111111222112222212221121222222121221111122122212111111111111111111111111111", "positions_angstrom": [[2.528, 2.356, 7.781], [2.374, 7.653, 10.946], [0.99, 9.524, 9.822], [9.384, 2.866, 5.508], [2.714, 3.086, 12.03], [0.334, 4.348, 12.056], [3.904, 9.759, 16.805], [5.701, 1.542, 8.166], [4.339, 2.08, 10.269], [2.293, 8.534, 9.603], [9.777, 0.232, 5.778], [10.366, 6.907, 11.845], [1.121, 2.605, 8.555], [4.19, 8.33, 17.394], [4.651, 5.591, 5.238], [5.046, 5.304, 8.392], [5.757, 1.38, 6.553], [9.859, 9.794, 9.788], [10.267, 6.33, 7.594], [9.388, 0.733, 10.459], [6.161, 8.542, 7.896], [0.676, 4.146, 8.398], [4.058, 8.838, 12.924], [8.3, 8.687, 6.226], [2.06, 7.514, 8.379], [2.782, 2.344, 6.162], [3.009, 0.458, 11.692], [6.246, 7.569, 5.453], [6.214, 5.723, 7.361], [0.106, 9.298, 13.163], [8.882, 8.696, 10.513], [9.724, 5.429, 11.549], [2.756, 3.814, 5.474], [6.211, 10.37, 6.079], [7.081, 2.183, 10.257], [10.495, 1.789, 7.713], [9.468, 9.701, 8.232], [2.093, 6.323, 6.069], [4.251, 1.66, 5.94], [3.832, 9.094, 9.312], [1.549, 2.034, 10.016], [6.181, 8.23, 10.447], [6.706, 8.83, 6.399], [8.045, 3.649, 6.094], [3.787, 10.425, 13.04], [8.063, 1.838, 12.669], [3.29, 5.213, 6.057], [7.452, 8.03, 12.697], [0.693, 2.122, 13.416], [4.707, 6.639, 9.215], [2.899, 1.904, 10.944], [5.6, 4.064, 9.242], [7.107, 10.357, 11.43], [1.661, 7.258, 13.755], [1.117, 7.121, 7.108], [7.979, 1.198, 11.183], [1.428, 1.684, 5.513], [7.371, 4.934, 5.266], [9.78, 4.975, 8.36], [1.408, 3.504, 12.941], [6.162, 5.963, 5.755], [6.855, 2.518, 6.118], [9.676, 9.382, 6.661], [8.59, 4.231, 7.534], [10.389, 1.69, 6.082], [5.211, 8.182, 9.172], [3.717, 4.89, 7.587], [0.492, 8.458, 6.416], [7.436, 8.792, 11.267], [9.4, 5.244, 9.942], [5.685, 2.468, 9.488], [0.13, 7.679, 13.253], [3.716, 9.038, 23.742], [3.712, 4.005, 18.455], [3.702, 2.743, 19.933], [2.05, 5.359, 18.075], [1.967, 2.637, 23.312], [1.968, 7.886, 23.309], [10.602, 4.182, 18.21], [7.219, 6.597, 23.678], [0.26, 2.714, 19.697], [3.716, 5.222, 22.211], [5.468, 7.885, 23.31], [3.951, 7.21, 16.219], [2.117, 2.774, 17.83], [0.551, 0.385, 15.706], [7.222, 5.565, 20.094], [0.221, -0.028, 22.211], [0.335, 7.956, 19.52], [9.102, 5.618, 18.14], [0.215, 3.788, 23.735], [5.466, 9.352, 21.922], [1.943, 1.441, 19.633], [5.373, 1.361, 19.554], [5.618, 6.649, 19.625], [10.602, 9.404, 18.137], [7.104, 2.757, 17.206], [7.036, 1.716, 15.478], [0.218, 6.598, 23.678], [3.719, 1.348, 23.684], [1.968, 4.101, 21.92], [9.413, 6.757, 16.453], [5.776, 6.032, 16.241], [8.97, 9.356, 21.918], [1.97, 1.375, 21.73], [8.971, 6.627, 21.724], [8.967, 2.635, 23.304], [0.218, 9.04, 23.736], [9.015, 1.594, 19.57], [7.215, 3.786, 23.731], [5.464, 1.373, 21.724], [7.219, 1.346, 23.675], [8.892, 6.857, 19.666], [1.956, 6.681, 19.634], [5.467, 6.624, 21.726], [8.749, 8.142, 17.928], [5.466, 2.636, 23.305], [8.967, 4.105, 21.917], [8.973, 1.376, 21.722], [0.217, 5.221, 22.21], [1.97, 6.623, 21.726], [7.218, -0.03, 22.209], [9.113, 2.834, 17.785], [3.718, 3.789, 23.737], [1.685, 0.12, 18.099], [7.216, 5.222, 22.209], [3.718, -0.029, 22.215], [0.253, 5.426, 20.03], [7.52, 6.966, 15.618], [0.556, 7.892, 16.718], [0.173, 0.181, 20.081], [3.706, 0.237, 20.074], [1.97, 9.35, 21.918], [8.969, 7.888, 23.306], [7.263, 0.135, 20.154], [3.717, 6.596, 23.681], [0.218, 1.347, 23.681], [5.465, 4.103, 21.915], [3.396, 7.858, 18.773], [7.218, 9.038, 23.735], [5.91, 5.828, 14.113], [8.907, 0.094, 18.17], [3.719, 5.525, 20.109], [5.776, 7.915, 17.8], [3.895, 5.789, 12.528], [6.063, 0.139, 18.029], [4.386, 4.575, 13.845], [5.226, 5.372, 18.114], [2.056, 5.972, 15.749], [2.778, 0.997, 16.412], [7.614, 6.539, 13.705], [5.493, 3.233, 13.446], [9.587, 7.033, 14.32], [6.552, 1.79, 13.784], [2.2, 4.313, 14.11], [5.172, 0.611, 13.458], [7.3, 9.489, 18.603], [8.372, 5.362, 12.472], [2.659, 0.239, 14.195], [6.995, 4.466, 16.411], [0.759, 0.368, 14.006], [7.135, 2.486, 19.304], [10.594, 5.084, 16.277], [3.094, 7.36, 12.532], [5.017, 2.546, 17.727], [7.173, 8.046, 19.891], [4.151, 4.723, 15.672]]}, "run_times": ["melt and quench of 2 cells with the learned potential PET-MAD, 64 runs (167 atoms): 2,162 to 5,588 s each on 4 vCPUs (AMD EPYC, Intel Xeon).", "r²SCAN relaxation in VASP, 128 runs (167 atoms): 905 to 18,581 s each on 16 vCPUs (AMD EPYC, Intel Xeon).", "HSE06 single point in VASP, 4 runs (167 atoms): 1,545 to 2,309 s each on 16 vCPUs (AMD EPYC)."]}